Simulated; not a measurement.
{"step": "HfH(cyclo[CCHCHCHCH])* → Hf(cyclo[CCHCHCHCH])* + H*", "face": "HfN(100)", "about": "Part of a network of reactions for the thermal atomic layer deposition of HfN on itself. The slab was cut from the crystal at rev-vdW-DF2's lattice (a = 4.529 Å), and is 6.9 Å thick, with its lowest 50% of atoms held and Hf and N outermost. In rev-vdW-DF2 it had the lowest surface energy of 6 endings with the film's own formula, of 6 low-index faces that aren't polar, each in its smallest cell. In rev-vdW-DF2's tests of this slab with Cl, CO and an adatom, a finer k-mesh than the energies' moved an energy of adsorption by up to 0.02 eV (1.1%), a wider cell (where the site was the same) by 0.01 eV (0.6%), and more held layers by 0.07 eV (3.0%), where the percentages are of those energies' mean size. Its low work function can bring the program's warning of density in the vacuum, but 7.5 Å more vacuum moved the energies of NH₃, NH₂ and Br by at most 0.001 eV (0.1% of their binding). Vibrations are taken on a rigid slab, so by the reduced mass the stretch of a bond to one of its N, other than H's, can be a quarter or more too low.", "method": "Plane-wave PAW DFT in our DFT code. rev-vdW-DF2 made the structures and vibrations, from starts that learned potentials proposed, and r²SCAN+rVV10, optB88-vdW and RPBE are single points on those structures. optB88-vdW is close kin to rev-vdW-DF2, so their agreement shows little, and RPBE has no dispersion, so it binds large fragments too weakly. A star marks what is adsorbed. Each fragment is alone in its cell on a clean face, where a film that grows is crowded and rough. Energies are electronic, with no zero-point energy unless they say so. The slab is Hf40N40, with its lowest 40 atoms held, in a cell of 1.03 nm² by 25 Å, with a dipole correction. Its k-mesh is 2×2 shifted for structures and 3×3 for energies, which are extrapolated from a Gaussian smearing of 0.2 eV. Each energy had a search for lower electronic states. rev-vdW-DF2's also tested for a magnet, and the other methods have spin only where it found one. Wavenumbers are with the slab held still, so by the reduced mass the stretch of a bond to one of its atoms is too low, by up to about half where that atom is much the lighter. Reactants and products are each at their lowest found, and apart, from runs that aren't among those timed here. Atoms count as bonded within 1.22 times the sum of their covalent radii plus 0.1 Å, and hollows of different stacking aren't told apart.", "search": "The learned potential PET-MAD began 18 scans and 40 guesses with the bonds half made, and refined the lowest, which it also tried at 24 other places. Another learned potential climbed from 32 copies of the lowest tops. DFT tried 2 of the lowest paths, and a lower one may exist. Moves between sites and conformers are taken to be faster than the step. One calculator jumped between all these structures, which is the likely cause of any warning on its trajectory's energy.", "known_errors": ["Against 15 barriers of small molecules on Ru, Rh, Ir and NiAl, derived from measurements (three are those of functionals that match molecular beams, one of them RPBE), the mean absolute error was 0.41 eV (46% of the mean size) in rev-vdW-DF2, 0.50 (55%) in r²SCAN+rVV10, 0.35 (39%) in optB88-vdW and 0.16 (18%) in RPBE. On average rev-vdW-DF2 put the 7 from the gas 0.56 eV (77%) too low, the 5 splittings on the surface 0.29 eV (31%) too low and the 3 recombinations 0.28 eV (22%) too high. In rev-vdW-DF2, 29 differences between them of over 0.2 eV (0.87 on average) were 58% off, and 86% had the right sign. So rev-vdW-DF2 missed our pass mark (0.2 eV and 25%, with differences under 50% off and 85% right in sign). RPBE met it. Trends between faces are barely tested. No measured case had a halogen, a precursor or a large ligand, or was on Mo or a silicide.", "In all 26 whole reactions that were checked against tabulated enthalpies (of metal halides, carbonyls and RuO₄), all four methods put the way from the gaseous precursor to the film too far uphill, by a mean 1.6 to 1.9 eV a molecule (47% to 57% of the mean size). Their spread doesn't show this error, and how it's shared among the steps is unknown.", "A random 162 steps were searched again on PET-MAD alone, about three times as hard and from another seed. In rev-vdW-DF2 its top was over 0.1 eV lower (about 14% of a typical barrier) in 24, and that much higher in 11. Only 10 of the lower ones were converged saddles that lead to the products, and those were at most 0.5 eV lower.", "As a test of the program alone, VASP made r²SCAN+rVV10 single points on the same structures for 1099 steps of smaller fragments without spin. Its barriers differed from our DFT code's by a mean 0.004 eV (0.6% of their mean size), and by at most 0.03."], "outcome": "The top is a saddle that was converged on DFT's forces, with a negative curvature along its mode. DFT relaxations from its two sides gave the structures before and after it. Those could stop at 0.05 eV/Å, so either may be a shelf and no true minimum.", "top_above_the_reactants_eV": {"rev-vdW-DF2": 1.33, "r²SCAN+rVV10": 1.39, "optB88-vdW": 1.3, "RPBE": 1.33, "range": "0.09 eV, 7% of their mean size (0.09 eV without RPBE)"}, "reaction_energy_eV": {"rev-vdW-DF2": 0.98, "r²SCAN+rVV10": 0.85, "optB88-vdW": 0.93, "RPBE": 0.85, "range": "0.13 eV, 14% of their mean size (0.13 eV without RPBE)", "signs": "agree"}, "rates": {"about": "By transition-state theory, at kT/h over the highest in free energy of the top and the two sides, with no tunnelling, diffusion or count of equivalent paths. Where two fragments meet, a constant is per site, and is to be multiplied by both coverages. The adsorbate's atoms vibrate harmonically on a rigid slab, with imaginary modes and those under 50 cm⁻¹ raised to that, which understates the entropy of what is loosely bound.", "°C": [200, 300, 400], "forward": {"rev-vdW-DF2_zero_point_change_to_the_top_eV": -0.06, "rev-vdW-DF2_prefactor_over_the_top_at_300_°C_per_s": "1.3e+13", "log10_rate_constant_per_s": {"rev-vdW-DF2": [-0.5, 2.0, 3.7], "r²SCAN+rVV10": [-1.1, 1.4, 3.2], "optB88-vdW": [-0.2, 2.2, 3.9], "RPBE": [-0.5, 1.9, 3.6], "range": [0.9, 0.8, 0.7], "range_without_RPBE": [0.9, 0.8, 0.7]}}, "backward": {"rev-vdW-DF2_zero_point_change_to_the_top_eV": -0.02, "rev-vdW-DF2_prefactor_over_the_top_at_300_°C_per_s": "6.6e+12", "log10_rate_constant_per_s": {"rev-vdW-DF2": [9.4, 10.0, 10.4], "r²SCAN+rVV10": [7.3, 8.3, 9.0], "optB88-vdW": [9.0, 9.7, 10.2], "RPBE": [7.9, 8.8, 9.4], "range": [2.1, 1.7, 1.4], "range_without_RPBE": [2.1, 1.7, 1.4]}}}, "in_rev-vdW-DF2": {"apart": {"HfH(cyclo[CCHCHCHCH])*": "Hf to 4 Hf and 1 N; C to 1 Hf; H to 1 Hf", "Hf(cyclo[CCHCHCHCH])*": "Hf to 4 Hf and 1 N; C to 1 Hf", "H*": "H to 1 Hf"}, "along_the_path": {"before": {"eV_against_the_top_on_the_structures_mesh": -1.33, "parting_Hf1–H11_Å": 2.01, "bonded": "Hf to 4 Hf and 1 N; C to 1 Hf; H to 1 Hf"}, "top": {"eV_against_the_top_on_the_structures_mesh": 0.0, "parting_Hf1–H11_Å": 3.95, "bonded": "Hf to 4 Hf and 1 N; C to 1 Hf; H to 1 Hf"}, "after": {"eV_against_the_top_on_the_structures_mesh": -0.18, "parting_Hf1–H11_Å": 4.85, "bonded": "Hf to 4 Hf and 1 N; C to 1 Hf; H to 1 Hf"}}, "at_the_top": {"bonds_to_the_slab_Å": {"Hf1–N(s)": [2.13], "Hf1–Hf(s)": [3.12, 3.15, 3.16, 3.18], "C2–Hf(s)": [2.27], "H11–Hf(s)": [1.99]}, "own_bonds_Å": {"Hf1–C2": 2.33, "Hf1–C3": 2.44, "C2–C3": 1.44, "Hf1–C5": 2.6, "C3–C5": 1.42, "Hf1–C7": 2.6, "C5–C7": 1.42, "Hf1–C9": 2.44, "C2–C9": 1.45, "C7–C9": 1.42}, "bader_charge_e": -0.72, "bader_charges_e": {"Hf1": 1.01, "C2": -0.59, "C3": -0.17, "C5": -0.16, "C7": -0.16, "C9": -0.18}, "work_function_eV": {"clean": 2.87, "with_it": 3.4}, "d_band_centre_of_the_bonded_atoms_when_clean_eV": 1.44, "largest_move_of_a_slab_atom_Å": 0.21, "wavenumbers_cm-1": "204i 53 66 73 137 141 182 216 303 354 586 637 726 770 772 821 833 835 864 1005 1019 1042 1108 1148 1211 1264 1322 1388 1396 3099 3106 3115 3126", "structure_Å": "Hf1 0.00 0.00 2.12; C2 -1.06 -2.07 2.33; C3 0.13 -2.22 3.13; H4 0.98 -2.84 2.86; C5 0.04 -1.42 4.29; H6 0.80 -1.33 5.07; C7 -1.22 -0.77 4.28; H8 -1.59 -0.09 5.04; C9 -1.90 -1.17 3.10; H10 -2.89 -0.83 2.80; H11 0.33 3.91 1.67; Hf(s) 2.06 -1.08 -0.02; Hf(s) -1.06 -2.17 0.05; Hf(s) 0.98 2.08 0.00; Hf(s) -2.08 0.97 -0.04; N(s) -0.02 -0.07 -0.01; Hf(s) 0.00 4.96 0.01"}}, "run_times": ["a search for a fragment's poses with the learned potential PET-MAD (91 atoms): 554 s on 16 vCPUs (AMD EPYC).", "a search for a step's saddles with the learned potential PET-MAD (91 atoms): 1,122 s on 16 vCPUs (AMD EPYC).", "rev-vdW-DF2 search for a saddle and its ends in our DFT code, with the learned potential PET-MAD choosing the steps (91 atoms): 1,552 s on 16 vCPUs (AMD EPYC).", "rev-vdW-DF2 relaxation of a slab in our DFT code (80 atoms): 41 s on 16 vCPUs (AMD EPYC).", "rev-vdW-DF2 single point on a slab in our DFT code, with a search for lower electronic states, 3 runs (80 to 91 atoms): 50 to 2,488 s each on 16 vCPUs (AMD EPYC, Intel Xeon).", "r²SCAN+rVV10 single point on a slab in our DFT code, with a search for lower electronic states, 2 runs (80 to 91 atoms): 185 to 457 s each on 16 vCPUs (AMD EPYC, Intel Xeon).", "optB88-vdW single point on a slab in our DFT code, with a search for lower electronic states, 2 runs (80 to 91 atoms): 68 to 87 s each on 16 vCPUs (AMD EPYC, Intel Xeon).", "RPBE single point on a slab in our DFT code, with a search for lower electronic states, 2 runs (80 to 91 atoms): 60 to 69 s each on 16 vCPUs (AMD EPYC).", "searches for saddles and their ends with a learned potential, and not DFT (91 atoms): 20 s on one shared H100.", "rev-vdW-DF2 force constants of an adsorbate by finite differences in our DFT code, 2 runs (91 atoms): 2,751 to 3,305 s each on 16 vCPUs (Intel Xeon)."]}